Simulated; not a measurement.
{"formula": "In2Se3", "space_group": "I4_1md", "property": "band gap", "method": {"name": "HSE06, without phonons or spin–orbit coupling, but for the values that name the coupling", "program": "dft", "known_error": "In our tests on 150 semiconductors to which it gave 1 to 4 eV, HSE06 missed the measured gap by 0.3 eV on average, and was up to about 1 eV too narrow in ionic ones."}, "notes": ["In our tests on 16 gaps under 4 eV, HSE06 with the coupling was 0.2 eV narrower than measured on average, and it can be 1 eV narrower in an ionic crystal."], "caution": "The crystal's structure or ground state is in some doubt; see the notes after the results.", "values": {"band_gap_eV": 2.27, "gap_type": "direct", "valence_top_at": "Γ", "conduction_bottom_at": "Γ", "least_direct_gap_eV": 2.27, "band_gap_with_spin_orbit_eV": 2.18}, "measured": ["Measured on In2Se3 (alpha (3R), rhombohedral layered, R3m): band gap 1.25 eV (300 K, scanning tunnelling spectroscopy).", "Measured on In2Se3 (α): band gap 1.2 eV.", "Measured on In2Se3 (α): band gap 1.35 eV.", "Measured on In2Se3 (phase not stated): smallest direct gap 1.42 eV (direct)."], "structure": {"cell": {"a": 7.512, "c": 11.767}, "sites": [["In", "8b", 0, 0.2358, 0], ["Se", "4a", 0, 0, 0.616], ["Se", "8b", 0, 0.2417, 0.2204]], "relaxed_in": "r²SCAN+rVV10", "starting_structure": "a calculated one from the Alexandria database"}, "ground_state": {"method": "r²SCAN+rVV10", "program": "dft", "energy_above_hull_meV_per_atom": 46, "band_gap_eV": 1.76, "magnetic_order": "none"}, "notes_on_the_results": {"notes": ["The gap with spin–orbit coupling is HSE06's, less the 0.09 eV that the coupling takes from the gap in r²SCAN on this structure.", "The remaining notes are on the crystal's structure and ground state.", "The crystal lies 46 meV per atom above another structure of this formula, one built by analogy with a form of In₂S₃, in space group I4_1/amd.", "Another structure of this formula, a measured one (COD 2106380) in space group P6_1, lies 42 meV per atom below the crystal."]}, "run_times": {"this_property": ["HSE06 single point with band energies (10 atoms, 3×3×3 k-mesh, bands at 4 k-points): 30 s on 16 vCPUs (AMD EPYC).", "r²SCAN single point, 2 runs (10 atoms): 7 s (3×3×3 k-mesh) and 13 s (5×5×5 k-mesh) on 4 vCPUs (AMD EPYC).", "r²SCAN single point with band energies, 2 runs (10 atoms, 3×3×3 k-mesh): 8 s (bands at 3 k-points) and 27 s (bands at 42 k-points) on 4 vCPUs (AMD EPYC).", "r²SCAN+SOC single point with band energies (10 atoms, 3×3×3 k-mesh, with a search for the band edges over many further k-points): 48 s on 16 vCPUs (AMD EPYC).", "Together these used 24 vCPU-minutes.", "Of these, the runs added for a study of the band edges with spin–orbit coupling (methods run: r²SCAN, r²SCAN+SOC) used 16 vCPU-minutes.", "A calculation may also rest on runs that weren't added for it."]}}